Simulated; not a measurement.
{"formula": "PdInBi3", "space_group": "C2/m", "property": "plasma frequency and Fermi velocity", "method": {"name": "r²SCAN+rVV10", "program": "The DFT code and BoltzTraP2 26.3.1", "known_error": "In our tests on 28 metals, its plasma frequencies missed the measured ones by 13% in the median and were mostly too high, most of all in the magnets Fe and FeSn, at 1.7 and 2.6 times the measured."}, "notes": ["BoltzTraP2 interpolated the bands from 4395 irreducible k-points. The sums over the Fermi surface are at 300 K, without spin–orbit coupling. The plasma frequency is Drude's, unscreened. All electrons are taken to have one mean free path λ, which isn't calculated. Correlations that make electrons heavier are left out."], "structure": {"cell": {"a": 11.083, "b": 9.072, "c": 6.99, "beta": 129.01}, "sites": [["Pd", "4i", 0.2502, 0, 0.1261], ["In", "4i", 0.0569, 0, 0.258], ["Bi", "4i", 0.4332, 0, 0.677], ["Bi", "8j", 0.2017, 0.1982, 0.7319]], "relaxed_in": "r²SCAN+rVV10", "starting_structure": "a calculated one from the Alexandria database"}, "values": {"plasma_frequency_eV": 4.23, "rms_fermi_velocity_1e5_m_per_s": 7.22, "resistivity_times_mean_free_path_1e-16_ohm_m2": 21.3, "lowest_plasma_frequency_eV": 3.49, "highest_plasma_frequency_eV": 5.23, "resistivity_times_mean_free_path_along_best_axis_1e-16_ohm_m2": 15.1, "resistivity_times_mean_free_path_along_worst_axis_1e-16_ohm_m2": 27.0}, "ground_state": {"method": "r²SCAN+rVV10", "program": "dft", "energy_above_hull_meV_per_atom": 156, "magnetic_order": "none"}, "notes_on_the_results": {"notes": ["The plasma frequency is 5.23 eV at 5° from a, 3.75 along b and 3.49 at 5° from the normal to the ab plane, with a root mean square of 4.23. On their own k-mesh, these sums have 0.36 states per eV and atom at the Fermi level.", "The resistivity times λ is 15.1 × 10⁻¹⁶ Ω m² at 6° from a, 26.5 along b and 27.0 at 6° from the normal to the ab plane, with a harmonic mean of 21.3."]}, "run_times": {"this_property": ["r²SCAN+rVV10 single point with band energies, 11 runs (10 atoms, 180 k-points): from 14 s (bands at 88 k-points) to 86 s (bands at 1,465 k-points) on 16 vCPUs, summing to 8.6 min.", "BoltzTraP2, band interpolation and Boltzmann transport, 4 runs (10 atoms, 5 bands): from 4 s (88 irreducible k-points) to 14 s (1,504 irreducible k-points) on 4 vCPUs (Intel Xeon), summing to 32 s.", "BoltzTraP2, band interpolation and Boltzmann transport (10 atoms, 5 bands, 4,395 irreducible k-points): 48 s on 32 vCPUs (AMD EPYC).", "Together these used 2.8 vCPU-hours."]}}